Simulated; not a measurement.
{"formula": "Zr5FePt2", "space_group": "Pbam", "property": "magnetic ground state among collinear orders", "method": {"name": "r²SCAN", "program": "dft", "known_error": "On metals of V to Ni other than oxides and halides in our tests, it told rightly whether a magnet has a net moment or is an antiferromagnet in 82 of 96, made strong magnets' net moments 14% too large on average, and gave moments to 13 of 22 that have no magnetic order. Its competing phases and elements may have used any of our builds. Put on one zero, their energies agreed within 0.13 meV per atom in nine of ten, but about one magnetic run in fifty ended in another state."}, "notes": ["The values leave out spin–orbit coupling.", "r²SCAN puts the magnetic metals Cr, Fe and Co too low in energy beside many of their compounds, so one that has been made can seem unstable, most of all where that element is among its competing phases."], "values": {"magnetic_order": "none", "kind_of_order_is_decided_in_this_method": true, "net_moment_μB_per_formula_unit": 0.0}, "structure": {"cell": {"a": 7.293, "b": 10.25, "c": 4.231}, "sites": [["Zr", "2a", 0, 0, 0], ["Zr", "4g", 0.1441, 0.2999, 0], ["Zr", "4h", 0.1806, 0.5824, 0.5], ["Fe", "2c", 0, 0.5, 0], ["Pt", "4h", 0.064, 0.8368, 0.5]], "relaxed_in": "r²SCAN", "starting_structure": "a calculated one from the Alexandria database"}, "ground_state": {"method": "r²SCAN", "program": "dft", "energy_above_hull_meV_per_atom": 80}, "notes_on_the_results": {"notes": ["No lower state came from starting with parallel or opposed spins."]}}